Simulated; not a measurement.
{"formula": "NaBaCrH6", "space_group": "F-43m", "property": "refractive index and optical absorption", "method": {"name": "r²SCAN by independent particles, moved to HSE06's gap, without excitons, local fields, phonons or spin–orbit coupling", "program": "dft", "known_error": "We have no test on magnets, and in our tests on 54 other crystals with direct gaps over 1.2 eV, it missed the refractive index measured below the gap by 3% on average."}, "notes": ["In a magnet one shift for all transitions is crude, and those within an ion's own shell, which colour many such crystals, are missing.", "HSE06 can open a false gap in a magnetic chalcogenide, pnictide or intermetallic compound of V, Cr, Fe, Co or Ni that is really a metal, or make a real gap far too wide: in one of our tests three times the measured one.", "The onsets share the error of HSE06's gap. In our tests on 44 magnetic insulators of 3d metals, HSE06 missed the measured gap, mostly an edge of absorption, by 0.7 eV on average, and was usually too wide.", "The remaining notes are on the crystal's structure and ground state.", "r²SCAN can choose the wrong magnetic order, or give one to a crystal that really has none."], "caution": "Some of these results are doubtful; see the notes after them.", "values": {"refractive_index_at_long_wavelengths": 1.8, "electronic_permittivity": 3.23, "refractive_index_at_589_nm": 1.84, "abbe_number": 30, "onset_of_direct_absorption_at_1_per_μm_eV": 5.14, "onset_above_band_gap_eV": 0.34, "onset_of_direct_absorption_at_10_per_μm_eV": 5.82, "direct_absorption_at_589_nm_per_μm": 0, "efficiency_of_an_ideal_solar_cell_0.5_μm_thick_by_direct_absorption_percent": 0.0}, "structure": {"cell": {"a": 7.803}, "sites": [["Na", "4a", 0, 0, 0], ["Ba", "4b", 0.5, 0.5, 0.5], ["Cr", "4c", 0.25, 0.25, 0.25], ["H", "24g", 0.0292, 0.25, 0.25]], "relaxed_in": "r²SCAN", "starting_structure": "a calculated one, made by putting other elements into a structure from the Materials Project or the Crystallography Open Database and relaxing it with the learned potential PET-OMat"}, "ground_state": {"method": "r²SCAN", "program": "dft", "energy_above_hull_meV_per_atom": 0, "magnetic_order": "antiferromagnetic"}, "notes_on_the_results": {"notes": ["Every transition is moved up by 1.70 eV, which makes the least direct gap 4.92 eV, as in HSE06. The band gap in HSE06 is 4.80 eV, and without phonons nothing is absorbed between the two.", "The transition across r²SCAN's least direct gap is forbidden or nearly so: its Kane energy 2|p|²/m is under 0.01 eV. The first transition at that point whose mean Kane energy is 1 eV or more lies 1.03 eV higher.", "The polarisations' onsets lie close together: their spread, from where one reaches 1 per μm to where all do, is 0.06 eV.", "Up to 12 eV, the mean ε₂, smoothed by 0.1 eV, has peaks of 4.5 at 6.1 eV, 4.8 at 7.0 eV, 4.8 at 7.8 eV and 5.1 at 9.2 eV.", "The order of its spins splits polarisations that the given structure makes alike, so the spread of the onsets is unsure, and the birefringence may owe something to that order.", "The remaining notes are on the crystal's structure and ground state.", "Without a U, the gap in r²SCAN of a compound with moments on an open d shell can be several times too narrow."]}, "run_times": {"this_property": ["HSE06 single point with band energies (18 atoms, 32 k-points, bands at 1 k-point, spin-polarised): 12 s on 16 vCPUs (AMD EPYC).", "r²SCAN single point with independent-particle optics (18 atoms, 216 k-points, 112 bands, k·p interpolation between the k-points, spin-polarised): 98 s on 16 vCPUs (Intel Xeon).", "r²SCAN single point with independent-particle optics (18 atoms, 216 k-points, 1 k-point for the optics, 49 empty bands, spin-polarised): 17 s on 16 vCPUs (AMD EPYC).", "Together these used 34 vCPU-minutes."]}}